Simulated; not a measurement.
{"formula": "La6Ir3Se", "space_group": "P2_1/m", "property": "relaxed structure and formation energy", "method": {"name": "r²SCAN", "program": "our DFT code", "known_error": "On alloys and other crystals with few anions or none in our tests, it missed measured formation enthalpies by 0.05 eV per atom and volumes by 1.5% on average. Its competing phases and elements may have used any of our builds. Put on one zero, their energies agreed within 0.13 meV per atom in nine of ten, but about one magnetic run in fifty ended in another state."}, "notes": ["The values with spin–orbit coupling rest on a further run, with no atom moved. All the others leave it out. In our tests on six compounds, our DFT code and VASP differed by 0.01 eV per atom on average in the coupling's effect on the formation energy.", "The hull is built from a list of measured and predicted phases of these elements, in the same method. Most of those were relaxed by a learned potential and then loosely by DFT, which in a few left the potential's cell as it was.", "In our tests the cohesive energies of 22 transition metals missed by 0.4 eV per atom on average, and a compound carries its elements' errors in proportion.", "The states at the Fermi level are averaged over about 0.1 eV.", "A label such as La1 counts that element's sites, in the structure's order.", "The formation energy is relative to double hcp La, fcc Ir and trigonal Se.", "Our list of phases has no other structure of this formula, so none was compared."], "values": {"formation_energy_eV_per_atom": -1.015, "energy_above_hull_meV_per_atom": 19, "cohesive_energy_eV_per_atom": 5.76, "band_gap_eV": 0.0, "states_at_fermi_level_per_eV_per_atom": 0.61, "unenhanced_sommerfeld_coefficient_mJ_per_K2_per_mol_of_atoms": 1.43, "density_g_per_cm3": 8.25, "volume_Å3_per_atom": 29.97, "magnetic_order": "none", "formation_energy_with_spin_orbit_eV_per_atom": -0.993, "band_gap_with_spin_orbit_eV": 0.0, "states_at_fermi_level_with_spin_orbit_per_eV_per_atom": 0.59, "dimensions_of_bonding": 3, "is_polar": false, "nearest_neighbours_Å": {"La–Ir": 2.77, "La–Se": 3.19}, "neighbours": {"La1": "4 Ir (2 at 2.87, 1 at 3.01 and 1 at 3.06 Å) and 5 La (2 at 3.83, 2 at 3.89 and 1 at 3.94 Å)", "La2": "3 Ir (2 at 2.90 and 1 at 2.94 Å), 2 Se at 3.47 Å and 4 La (1 at 3.77, 1 at 3.89 and 2 at 3.95 Å)", "La3": "3 Ir (2 at 2.94 and 1 at 2.97 Å), 2 Se at 3.31 Å and 8 La at 3.71 to 4.14 Å", "La4": "2 Ir at 2.90 Å, 3 Se (1 at 3.19 and 2 at 3.22 Å) and 8 La at 3.80 to 4.23 Å", "La5": "4 Ir (2 at 2.82, 1 at 2.83 and 1 at 3.59 Å) and 6 La at 3.58 to 3.80 Å", "La6": "3 Ir (2 at 2.77 and 1 at 3.08 Å) and 6 La at 3.64 to 4.00 Å [1 more Ir at 3.90 Å]", "Ir1 and Ir3": "6 La at 2.77 to 3.06 Å [octahedron, uneven bonds, angles 80 to 110°]", "Ir2": "7 La (6 at 2.82 to 3.08 and 1 at 3.59 Å)", "Se": "7 La at 3.19 to 3.47 Å"}, "lowest_mixture_of_other_formulas": [{"formula": "La5Ir3", "space_group": "P4/ncc", "share_of_atoms": 0.4, "formation_energy_eV_per_atom": -0.729, "structure_is_from": "the Materials Project"}, {"formula": "La2Ir", "space_group": "Pnma", "share_of_atoms": 0.3, "formation_energy_eV_per_atom": -0.685, "structure_is_from": "Alexandria"}, {"formula": "La3IrSe2", "space_group": "Fddd", "share_of_atoms": 0.3, "formation_energy_eV_per_atom": -1.788, "structure_is_from": "Alexandria"}], "energy_above_that_mixture_meV_per_atom": 19}, "structure": {"cell": {"a": 12.136, "b": 4.227, "c": 12.383, "beta": 109.35}, "sites": [["La", "2e", 0.0465, 0.25, 0.3936], ["La", "2e", 0.0927, 0.25, 0.9263], ["La", "2e", 0.2644, 0.25, 0.711], ["La", "2e", 0.4425, 0.25, 0.1287], ["La", "2e", 0.5929, 0.25, 0.4509], ["La", "2e", 0.7722, 0.25, 0.7516], ["Ir", "2e", 0.0776, 0.25, 0.1582], ["Ir", "2e", 0.506, 0.25, 0.7015], ["Ir", "2e", 0.8291, 0.25, 0.4595], ["Se", "2e", 0.6796, 0.25, 0.0712]], "relaxed_in": "r²SCAN", "before_relaxation": {"source": "a calculated one from the Alexandria database", "space_group": "P2_1/m", "cell": {"a": 12.167, "b": 4.231, "c": 12.375, "beta": 109.34}, "sites": [["La", "2e", 0.0444, 0.25, 0.3914], ["La", "2e", 0.0967, 0.25, 0.9294], ["La", "2e", 0.2662, 0.25, 0.7121], ["La", "2e", 0.4442, 0.25, 0.1288], ["La", "2e", 0.5954, 0.25, 0.455], ["La", "2e", 0.7721, 0.25, 0.7552], ["Ir", "2e", 0.0733, 0.25, 0.1572], ["Ir", "2e", 0.5068, 0.25, 0.6995], ["Ir", "2e", 0.8297, 0.25, 0.458], ["Se", "2e", 0.6776, 0.25, 0.0695]]}}, "notes_on_the_results": {"notes": ["DFT reaches this structure both by itself and after a learned potential has taken the relaxation's first steps. No distortion of lower symmetry was looked for, except any that an order of spins or orbitals brings, so the crystal may be unstable against one.", "Through their 2 Se, La2 and La3 each share edges with 2 La, and corners with 8 La (La–Se–La 75 to 164°). Through its 3 Se, La4 shares edges with 4 La, and corners with 10 La (La–Se–La 77 to 164°). That count leaves out Ir.", "No lower state came from starting with parallel spins. The first, coarse run had moments, which died in the relaxation."]}, "run_times": {"relaxation_and_ground_state": ["The learned potential PET-MAD, first guess at the structure, which DFT may not use (20 atoms): 12 s on 4 vCPUs (Intel Xeon).", "Our DFT code, r²SCAN single point, 2 runs (20 atoms, 18 k-points, spin-polarised): 54 s to 1.9 min each on 4 vCPUs (Intel Xeon).", "Our DFT code, r²SCAN single point, 4 runs (20 atoms): from 17 s (56 k-points, light settings) to 53 s (144 k-points) on 16 vCPUs (Intel Xeon), summing to 2.6 min.", "Our DFT code, r²SCAN relaxation, 2 runs (20 atoms): 25 s (32 k-points, 5 steps) and 3.2 min (72 k-points, spin-polarised, 8 steps) on 16 vCPUs (Intel Xeon).", "Our DFT code, r²SCAN single point with band energies (20 atoms, 84 k-points, bands at 148 k-points): 77 s on 16 vCPUs (Intel Xeon).", "Our DFT code, r²SCAN single point with density of states (20 atoms, 36 k-points, 288-point k-mesh for the density of states): 66 s on 16 vCPUs (Intel Xeon).", "Our DFT code, r²SCAN+SOC single point with density of states (20 atoms, 36 k-points, 288-point k-mesh for the density of states): 2.0 min on 16 vCPUs (Intel Xeon).", "Together these used 3.0 vCPU-hours."]}}